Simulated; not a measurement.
{"formula": "ScFe4Si2", "space_group": "Pnnm", "property": "phonon-limited electrical resistivity", "method": {"name": "An attempt at harmonic phonons and their coupling to each spin's electrons by linear response in PBEsol, without spin–orbit coupling, and then at the Boltzmann equation with the spins held as they came out, whose result our own script scales to the converged plasma energies", "program": "dft"}, "notes": ["Magnons and disorder of the spins are left out. They add to the resistivity and mix the two spins' currents, the more so the nearer the ordering temperature is, which isn't calculated here.", "These numbers are for spins that are held in order, which can itself make directions differ. If the real crystal orders only below 300 K, or not at all, then at 300 K its current isn't polarised, and any disordered moments may scatter more than the phonons do.", "It's in PBEsol since we don't run r²SCAN's linear response on magnets.", "The remaining notes are on the crystal's structure and ground state.", "r²SCAN puts the magnetic metals Cr, Fe and Co too low in energy beside many of their compounds, so one that has been made can seem unstable, most of all where that element is among its competing phases.", "r²SCAN can give a metal moments that are too large, or that the real one lacks, and can choose the wrong order."], "caution": "Some of these results are doubtful; see the notes after them.", "values": {"resistivity_300K_microohm_cm": null}, "structure": {"cell": {"a": 6.451, "b": 7.336, "c": 3.899}, "sites": [["Sc", "2a", 0, 0, 0], ["Fe", "4g", 0.1512, 0.3887, 0], ["Fe", "4g", 0.423, 0.151, 0], ["Si", "4g", 0.2641, 0.697, 0]], "relaxed_in": "r²SCAN", "starting_structure": "a calculated one from the Materials Project"}, "ground_state": {"method": "r²SCAN", "program": "dft", "energy_above_hull_meV_per_atom": 21, "magnetic_order": "antiferromagnetic"}, "notes_on_the_results": {"notes": ["No value is given. PBEsol loses or turns 45% of its moments, so the response would be of another state than the ground state's. Either state may be the real one.", "The run's numbers follow all the same. They may be far off.", "The DFT code relaxed the crystal again in PBEsol, starting from the ground state's magnetic order, where its volume is 6.6% smaller, its cell's proportions change by 8% and its atoms move by up to 0.10 Å. The moments within its atoms' spheres are 45% below the ground state's. Linear response gave its harmonic phonons and their coupling to each spin's electrons, on a mesh that stands for a supercell 11 Å wide.", "With the spins held as they came out, the Boltzmann equation gives a perfect crystal 96.7 μΩ cm from phonons at 300 K, as the inverse of its mean conductivity. It is 113 along a, 139 along b and 66.7 along c. The mean free path, weighted by the current, is 2.56 nm. That is so short that a real crystal's resistivity would begin to saturate.", "Carriers, in PBEsol: those of each spin have a plasma energy of 1.36 eV and 0.36 states per eV per atom, with λ = 0.33 and λ_tr = 0.32. λ_tr counts each collision by how much it turns the current.", "The two spins conduct alike along every direction, so the current isn't polarised.", "By Drude's formula, the resistivity is scaled from the plasma energies on the Fermi surface's mesh to the converged ones. On half as many points along each axis of that mesh, it differs by up to 4%. For any spin that carries much of the current, the full mesh's density of states is within 3% of the converged one. The phonons' own mesh wasn't refined. At q = (0, 0, 0.5), q = (0, 0.5, 0), q = (0, 0.5, 0.5), q = (0.5, 0, 0.5), q = (0.5, 0.5, 0) and q = (0.5, 0.5, 0.5) in the reciprocal axes of the cell that is given, where a distortion would double the primitive cell, the phonons are merely interpolated, so an instability there could be missed.", "The remaining notes are on the crystal's structure and ground state.", "The crystal's relaxation began in space group P4_2/mnm with 14 atoms in the primitive cell, and didn't keep that symmetry."], "on_the_method": {"known_error": "It leaves out magnons and disorder of the spins, and in our tests it gave 0.24 to 0.79 times the measured resistivities of seven magnets that are ordered at 300 K, and Fe's current a polarisation of 21%, against 77% measured in a film (arXiv:2412.20531). Those runs had passed the checks that this one failed."}}, "run_times": {"this_property": ["PBEsol single point (14 atoms, 54 k-points, spin-polarised): 12 s on 4 vCPUs (AMD EPYC).", "PBEsol single point (14 atoms, 500 k-points, spin-polarised): 30 s on 16 vCPUs (Intel Xeon).", "PBEsol relaxation (14 atoms, 224 k-points, spin-polarised, 8 steps): 46 s on 16 vCPUs (Intel Xeon).", "PBEsol DFPT electron–phonon coupling with its ground state and Boltzmann resistivity (14 atoms, 324 k-points, 12-point q-mesh, 6,144-point fine k- and q-mesh, spin-polarised): 3.5 h on 60 vCPUs (Intel Xeon).", "Together these used 210 vCPU-hours."]}}